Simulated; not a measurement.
{"formula": "BaAu2BiAs", "space_group": "P2_1/m", "property": "optical response and colour of a metal", "method": {"name": "r²SCAN+rVV10", "program": "dft", "known_error": "In our tests on 21 metals, its reflectance near 633 nm missed the measured one by 4 percentage points in the median, but by 19 to 28 in copper, TiN and AuAl₂, and in an earlier test by 38 in VN."}, "notes": ["The spectrum is that of independent particles, without local fields or spin–orbit coupling. The free electrons' damping isn't calculated, but taken as 0.1 eV. The transitions between bands are smeared by 0.1 eV, and their lifetimes, which would smooth peaks and dips, are left out.", "A reflectance is a flat surface's at normal incidence, and the colour is that of its mirror reflection in daylight. They and ε are means over polarisations. The film is free-standing and has that mean ε, and the sunlight is AM1.5G. The sphere is far smaller than the wavelength, and a value for a range is a mean over photon energy.", "r²SCAN+rVV10 puts the filled d bands of Au too high, so any transitions from them begin too low, in a true metal by some tenths of an eV.", "The lowest plasmon is taken as the first energy at which ε₁ rises through zero with an ε₂ under 2, or under 5 if that zero is sharp. The strongest peak of energy loss can lie far higher. Over 8 eV ε₁ often grazes zero, so the plasmon can be many eV wide, and another zero could have counted. Its energy hasn't been tested against measurement."], "structure": {"cell": {"a": 4.871, "b": 4.638, "c": 11.316, "beta": 89.91}, "sites": [["Ba", "2e", 0.2393, 0.25, 0.2748], ["Au", "2e", 0.2705, 0.25, 0.8365], ["Au", "2e", 0.6883, 0.25, 0.4845], ["Bi", "2e", 0.7529, 0.25, -0.0006], ["As", "2e", 0.1946, 0.25, 0.6162]], "relaxed_in": "r²SCAN+rVV10", "starting_structure": "a calculated one from the Open Quantum Materials Database"}, "values": {"unscreened_plasma_energy_of_free_electrons_eV": 3.88, "least_unscreened_plasma_energy_over_polarisations_eV": 2.1, "polarisation_of_plasmon_and_onset": "in the direction in which the crystal conducts best", "lowest_plasmon_eV": 11.44, "interband_onset_eV": null, "reflectance_percent": {"450 nm": 47, "550 nm": 45, "633 nm": 48, "650 nm": 48}, "permittivity_at_633_nm": {"ε1": 3.5, "ε2": 17}, "interband_ε2": {"0.5 eV": 36, "0.75 eV": 22, "1 eV": 14, "1.25 eV": 14, "1.5 eV": 15, "2 eV": 17, "3 eV": 13, "5 eV": 7.4}, "colour_CIELAB": {"L*": 74, "a*": 2, "b*": -1, "C*": 2}, "sunlight_absorbed_by_an_opaque_piece_percent": 49, "daylight_through_a_10_nm_film_percent": 28, "width_of_hyperbolic_range_eV": 0.02, "absorption_of_a_small_sphere_in_water_um2_per_um3": {"400 to 700 nm": 15, "700 to 1350 nm": 6.4}, "mean_interband_ε2_from_800_to_2500_nm": 19}, "ground_state": {"method": "r²SCAN+rVV10", "program": "dft", "energy_above_hull_meV_per_atom": 38, "magnetic_order": "none"}, "notes_on_the_results": {"notes": ["The free electrons' plasma energy is 3.88 eV (4.6 along b, 4.4 along a and 2.1 along c). The plasmon is given for light polarised in the direction in which the crystal conducts best. That polarisation's ε₁ first rises through zero at 1.53 eV, but with an ε₂ of 14 that is too damped to count as a plasmon. The lowest zero that is sharp, or has little loss, is the plasmon at 11.44 eV.", "Up to 8 eV, the mean ε₂ of the transitions between bands has a local peak of 19 at 1.8 eV. For light polarised in the direction in which the crystal conducts best, the ε₂ of the transitions between bands is already over 1 at 0.3 eV, the lowest energy that is looked at, so no onset is given. A clear window, in which it stays under 1 just above the plasmon, is looked for only where the plasmon lies under 5 eV.", "At 633 nm, depending on the polarisation, the reflectance runs from 45 to 52%, a contrast of 6 points by the unrounded values.", "The absorption of a small sphere of it in water has no strong, clear peak between 0.5 and 5 eV, but rises to 68 μm² per μm³ by 5 eV. The sphere's plasmon needs ε₁ near −3.5 and a small ε₂.", "From 2.42 eV to 4.57 eV, ε₁ is negative for one polarisation and positive for another, and that is the widest of several such stretches. But to count as hyperbolic it has to be larger in size than ε₂ in both, and no such range is 0.05 eV wide. Within that stretch it comes nearest at 4.19 eV, where ε is −1.3 + 8.6i along b and 1.5 + 9.7i at 14° from c."]}, "run_times": {"this_property": ["r²SCAN+rVV10 single point with independent-particle optics (10 atoms, 252 k-points, 126-point k-mesh for the optics, 161 bands, k·p interpolation between the k-points): 40 s on 16 vCPUs (AMD EPYC)."]}}